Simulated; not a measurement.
{"formula": "Bi2O2S", "space_group": "C2/c", "property": "elastic stiffness", "method": {"name": "r²SCAN, from the stresses under small strains with the atoms relaxed, at 0 K", "program": "dft", "known_error": "In our tests of r²SCAN on semiconductors and insulators without moments, the bulk modulus was typically 6% from the measured one (167 crystals), and the shear modulus 4%, mostly too high (57)."}, "notes": ["The values leave out spin–orbit coupling.", "The remaining notes are on the crystal's structure and ground state.", "Without spin–orbit coupling, the gap in r²SCAN of a compound of Pb, Bi or Po can be far wider than the real one, as it is in PbTe and Bi₂Te₃.", "With spin–orbit coupling a gap in r²SCAN is usually too narrow, so it needn't be nearer the real one than the gap without."], "caution": "Some of these results are doubtful; see the notes after them.", "values": {"bulk_modulus_GPa": null, "shear_modulus_GPa": null, "young_modulus_GPa": null, "poisson_ratio": null, "elastically_stable": null, "elastic_constants_GPa": null, "density_g_per_cm3": 7.93}, "structure": {"cell": {"a": 9.629, "b": 7.86, "c": 6.748, "beta": 127.72}, "sites": [["Bi", "8f", 0.1547, 0.1537, 0.1722], ["O", "8f", 0.1282, 0.091, 0.5052], ["S", "4e", 0, 0.6383, 0.25]], "relaxed_in": "r²SCAN", "starting_structure": "a calculated one from the Alexandria database"}, "ground_state": {"method": "r²SCAN", "program": "dft", "energy_above_hull_meV_per_atom": 124, "magnetic_order": "none"}, "notes_on_the_results": {"notes": ["A strain of about 1% moves atoms by up to 0.25 Å, and that cell ends about 4 meV per atom below the relaxed crystal. So the crystal is unstable, or only a small barrier keeps it from a lower structure, and there are no reliable elastic constants. Atoms of the site O move furthest, one of them roughly along [01−2], under the strain ε₅ = −1.5%, ε₆ = +1.5% (x along a and y in the plane of a and b).", "A linear fit to the stresses all the same gives, in GPa, C₁₁ = 90.3, C₁₂ = 20.8, C₁₃ = 28.5, C₂₂ = 29.7, C₂₃ = 29.6, C₃₃ = 61.9, C₄₄ = −25.5, C₅₅ = 20.3, C₆₆ = 10.7, C₁₅ = 5.1, C₂₅ = 7.0, C₃₅ = −1.1, C₄₆ = 40.2 (atoms relaxed under strains of about 1%, x along a and y in the plane of a and b). By those the crystal would be mechanically unstable, but such a fit can't show that it is. These numbers may be far off, and don't count as results.", "That fit includes the lower structure's stress, so its numbers aren't this crystal's.", "The remaining notes are on the crystal's structure and ground state.", "The crystal lies 124 meV per atom above another structure of this formula, one from the Materials Project in space group Pnnm."]}, "run_times": {"this_property": ["r²SCAN relaxation in a fixed cell for the elastic constants, 8 runs (10 atoms, 100 k-points): from 11 s (6 steps) to 30 s (11 steps) on 16 vCPUs (AMD EPYC), summing to 2.6 min."]}}